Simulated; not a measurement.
{"formula": "InAl4Te7", "space_group": "Pmn2_1", "property": "effective masses", "method": {"name": "r²SCAN+rVV10 without spin–orbit coupling or phonons, as the bare bands' conductivity masses, averaged over each edge's carriers at 300 K", "program": "The DFT code and BoltzTraP2 26.3.1", "known_error": "We have no test on magnets or on bands as narrow as its holes', whose masses depend strongly on the functional, and whose real carriers often hop as small polarons."}, "notes": ["A carrier's mass is the harmonic mean over directions.", "The distance to the next band is the least at one k-point, among the states within 0.1 eV of the edge.", "Spin–orbit coupling on its heavy atoms can change the masses markedly.", "Spin–orbit coupling splits a degenerate valence top, and can make the holes' density-of-states mass lighter.", "The moments are held in their order, which a real crystal may have lost at 300 K. Another order, even of nearly the same energy, can halve or double a heavy mass.", "The remaining notes are on the crystal's structure and ground state.", "The ground state's band edges weren't searched for again with spin–orbit coupling, so its gap with that may be too wide. The ground state's two gaps alone don't show whether spin–orbit coupling has inverted the bands.", "r²SCAN+rVV10 can choose the wrong magnetic order, or give one to a crystal that really has none."], "caution": "Some of these results are doubtful; see the notes after them.", "structure": {"cell": {"a": 17.012, "b": 7.005, "c": 6.856}, "sites": [["In", "2a", 0, 0.0705, 0], ["Al", "4b", 0.1223, 0.6456, 0.1707], ["Al", "4b", 0.2486, 0.8411, 0.6809], ["Te", "2a", 0, 0.8104, 0.3351], ["Te", "4b", 0.1129, 0.7152, 0.7991], ["Te", "4b", 0.1159, 0.2927, 0.2911], ["Te", "4b", 0.2438, 0.2039, 0.7931]], "relaxed_in": "r²SCAN+rVV10", "starting_structure": "a calculated one from the Alexandria database"}, "values": {"electron_mass_mₑ": 2.5, "electron_masses_by_direction_mₑ": {"along a": 1.4, "along b": 2.4, "along c": 17}, "electron_density_of_states_mass_mₑ": 2.7, "effective_density_of_conduction_states_at_300_K_per_cm3": 1.1e+20, "distance_to_the_next_conduction_band_of_its_spin_eV": 0.0, "hole_mass_mₑ": 3.2, "hole_masses_by_direction_mₑ": {"along a": 2.4, "along c": 3.9, "along b": 4.1}, "hole_density_of_states_mass_mₑ": 3.9, "effective_density_of_valence_states_at_300_K_per_cm3": 1.9e+20, "distance_to_the_next_valence_band_of_its_spin_eV": 0.0}, "ground_state": {"method": "r²SCAN+rVV10", "program": "dft", "energy_above_hull_meV_per_atom": 72, "magnetic_order": "antiferromagnetic"}, "notes_on_the_results": {"notes": ["Two bands of one spin meet at the valence top, to within 5 meV.", "The gap of these bands, 0.29 eV, is well under HSE06's, 0.53, so their edges may be other states than the real ones, or have other shapes.", "The magnetic cell is twice as large as the crystal's primitive cell. That folds the bands, so the next band can be the same one, brought from another wavevector.", "The remaining notes are on the crystal's structure and ground state.", "In r²SCAN+rVV10, a gap as narrow as this crystal's is often half the real one, or less."]}, "run_times": {"this_property": ["r²SCAN+rVV10 single point with band energies, 9 runs (48 atoms, 32 k-points, spin-polarised): from 95 s (bands at 2 k-points) to 23 min (bands at 160 k-points) on 16 vCPUs (Intel Xeon), summing to 96 min.", "BoltzTraP2, band interpolation and Boltzmann transport (48 atoms, 10 bands, 375 irreducible k-points): 7 s on 4 vCPUs (AMD EPYC).", "Together these used 26 vCPU-hours."]}}